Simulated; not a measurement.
{"formula": "Ta2Si2O8(SO4)", "space_group": "Cc", "property": "orbital make-up of the electronic states", "method": {"name": "r²SCAN, with Löwdin's projections of the states", "program": "our DFT code", "known_error": "In our tests on 61 crystals, our DFT code and VASP agreed within 0.05 eV on a centre and 1 point on a share nine times in ten, but another choice of orbitals often changes a share by 10 to 60% of itself, and typically moves a centre by 0.1 eV, or by 0.3 for an early metal's d and 0.7 for a metal's p."}, "notes": ["Our DFT code projects the states on free atoms' orbitals, made orthogonal by Löwdin's method, and our own script averages over energy, so counts and shares are approximate.", "A shell's centre is the mean energy of the middle 80% of its filled states, over all its element's atoms, and its marks are the means around their 10% and 90% points. Its count includes its share of the bonds, so a formally empty shell has one too.", "What a shell has below the lowest energy that is counted, as in the 2s bands of N, O and F, is left out, so its count can be short.", "Energies are from the valence-band top, and states are counted down to −12 eV. A shell may have gaps between its marks, so its centre is a mean and needn't be a level. Weight in a distant band can pull a mark far out, and the centre too.", "The shares of the highest filled and the lowest empty state are means over any states that are degenerate with them. Those within 0.3 eV can differ, since a flatter band nearby can outweigh that state.", "The rest of the states lies in shells that aren't named, such as most elements' outer s, or in no orbital, as between the atoms. Most metals' empty p shells aren't projected on, so their neighbours' counts and shares take in part of that weight.", "These states are calculated without spin–orbit coupling, which would split Ta 5d.", "The remaining notes are on the crystal's structure and ground state.", "In a wide-gap oxide of Ti, V, Nb, Ta, Mo or W, the gap in r²SCAN is typically 0 to 15% below the measured edge of absorption, by our tests.", "With spin–orbit coupling a gap in r²SCAN is usually too narrow, so it needn't be nearer the real one than the gap without."], "structure": {"cell": {"a": 15.295, "b": 8.789, "c": 9.108, "beta": 125.2}, "sites": [["Ta", "4a", 0, 0.2338, 0], ["Ta", "4a", 0.2235, 0.2521, 0.661], ["Si", "4a", 0.1112, 0.0331, 0.8299], ["Si", "4a", 0.2488, 0.3907, 0.3332], ["S", "4a", 0.4671, 0.1056, 0.8317], ["O", "4a", 0.0338, 0.1404, 0.8558], ["O", "4a", 0.0303, 0.0684, 0.1513], ["O", "4a", 0.0641, 0.3307, 0.4928], ["O", "4a", 0.137, 0.326, 0.1612], ["O", "4a", 0.1807, 0.0779, 0.4996], ["O", "4a", 0.183, 0.139, 0.795], ["O", "4a", 0.2527, 0.3625, 0.5123], ["O", "4a", 0.2539, 0.4286, 0.8042], ["O", "4a", 0.3489, 0.3037, 0.3547], ["O", "4a", 0.3766, 0.1807, 0.8228], ["O", "4a", 0.4591, 0.0581, 0.3514], ["O", "4a", 0.4605, 0.1338, 0.6683]], "relaxed_in": "r²SCAN", "starting_structure": "a calculated one from the Materials Project"}, "values": {"filled_shells": {"Ta 5d": {"electrons_per_atom": 2.4, "centre_eV": -4.19, "lower_mark_eV": -7.6, "upper_mark_eV": -1.9}, "Si 3p": {"electrons_per_atom": 0.8, "centre_eV": -4.14, "lower_mark_eV": -5.8, "upper_mark_eV": -1.6}, "S 3p": {"electrons_per_atom": 1.2, "centre_eV": -7.28, "lower_mark_eV": -8.3, "upper_mark_eV": -3.7}, "O 2p": {"electrons_per_atom": 5.0, "centre_eV": -2.95, "lower_mark_eV": -6.7, "upper_mark_eV": -0.7}}, "shares_within_0.3_eV_of_the_valence_band_top_percent": {"O 2p": 98, "Ta 5d": 1, "the rest": 1}, "shares_within_0.3_eV_of_the_conduction_band_bottom_percent": {"Ta 5d": 70, "O 2p": 18, "Si 3p": 4, "S 3p": 2, "the rest": 6}, "shares_of_the_highest_filled_state_percent": {"O 2p": 98, "the rest": 1}, "shares_of_the_lowest_empty_state_percent": {"Ta 5d": 70, "O 2p": 16, "Si 3p": 6, "S 3p": 2, "the rest": 7}}, "ground_state": {"method": "r²SCAN", "program": "our DFT code", "energy_above_hull_meV_per_atom": 0, "magnetic_order": "none"}, "run_times": {"this_property": ["Our DFT code, r²SCAN single point with density of states (34 atoms, 4×4×4 k-mesh, 8×8×8 k-mesh for the density of states): 2.9 min on 16 vCPUs (AMD EPYC)."]}}